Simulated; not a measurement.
{"material": "BePd on Si(110)", "family": "metallic compounds on silicon and germanium", "design": {"semiconductor": "Si", "face": "(110)", "contact": "BePd"}, "name": "BePd on Si(110)", "semiconductor": "Si", "semiconductor_face": "(110)", "contact": "BePd", "contact_structure": "relaxed from COD 9008808", "contact_space_group": "Pm-3m", "spin": "none, so any magnetic order is left out", "terminating_element": null, "segregated_element": null, "method": "Periodic cells of alternating semiconductor and contact, each with two interfaces and its own orientation of the contact, which takes the strain. The learned potential PET-MAD chose each cell's endings and arrangement. Our DFT code then relaxed all but the semiconductor's middle in r²SCAN (PAW, 480 eV). A barrier joins r²SCAN's Fermi level to the bulk's HSE06 band edges through the electrostatic potential in that middle, with spin–orbit coupling in the valence edge. It and the interface energy are means of the cell's two interfaces. The interface energy is against the bulk semiconductor and the strained contact, whose strain energy is the learned potential's, at the chemical potentials given, which are in the middle of any range that is left free, and against the pure element for any added atoms. That with no reservoir has each cell at the potentials that favour it least, of those that the two crystals allow. A relaxation has settled once its forces are under 0.12 eV/Å and the next step promises under 0.03 eV, or once they are under 0.35 eV/Å and two steps have gained under 0.03 eV.", "check_against_measurements": {"summary": "This method failed its comparison with measurements on such contacts. Against published barriers of 12 compound contacts on Si and Ge, half of them sputtered nitrides and most with one reading, it was 0.30 eV off (root mean square). The difference between two contacts was 0.36 eV off, which is worse than the 0.26 eV of predicting none, and had the right sign in only 7 of 18 pairs that differ by 0.2 eV or more. Three of the nitrides, including the worst miss, had an amorphous layer at the interface, which the calculation lacks, but it fails without them too. SiGe and interface energies are unchecked. So these values are this method's, and aren't known to be a real contact's.", "properties": {}}, "notes": ["every interface is clean and at 0 K; the search lets the outer 3 to 4 Å of each crystal mix, which for a reactive metal can take up most or all of the contact, as that may be only 11 Å thick", "the search is short and can miss the lowest arrangement, and the barriers have no image lowering or band bending", "the k-mesh is shifted to leave out the zone's centre, so states at a band's very edge aren't sampled; a negative barrier means that the Fermi level lies in the band, and its size is rough", "VASP supplied the band edges' small steps from the k-mesh to the true extrema, and the spin–orbit shift"], "caution": "Some of these results are doubtful; see the notes after them.", "electron_barrier_eV": 0.51, "hole_barrier_eV": 0.61, "hse06_band_gap_eV": 1.12, "interface_energy_J_per_m2": 0.65, "interface_energy_with_no_reservoir_J_per_m2": 1.31, "values_are": "means over the cells", "cells_without_a_result": 0, "barrier_standard_error_eV": 0.1, "barrier_standard_error_is": "from these cells' scatter", "chemical_potentials_against_the_elements_eV": {"Si": 0.0, "Be": -0.58, "Pd": -0.58}, "cells": [{"contact_face": "(100)", "contact_strains_percent": [2.6, -3.3], "area_angstrom2": 62.8, "formula": "Be32Pd43Si78", "electron_barrier_eV": 0.41, "hole_barrier_eV": 0.71, "interface_energy_J_per_m2": 0.65, "rough_electron_barriers_at_the_semiconductors_upper_and_lower_faces_from_the_field_in_its_middle_eV": [0.49, 0.32], "k_mesh": [6, 2, 1], "largest_force_eV_per_angstrom": 0.062, "relaxation_settled": true, "thickest_mixed_layer_angstrom": 0.7, "contact_atoms": 75, "contact_atoms_over_3.6_angstrom_from_the_semiconductors": 48, "structure_from_the_learned_potential": {"lattice_angstrom": [[0.0, 5.44, 0.0], [-11.539, 0.0, 0.0], [-3.322, -1.906, 38.346]], "species": ["Pd", "Pd", "Pd", "Pd", "Pd", "Pd", "Pd", "Pd", "Be", "Be", "Be", "Be", "Be", "Be", "Be", "Be", "Pd", "Pd", "Pd", "Pd", "Pd", "Pd", "Pd", "Pd", "Si", "Si", "Si", "Si", "Si", "Si", "Pd", "Si", "Si", "Si", "Si", "Si", "Si", "Si", "Si", "Si", "Si", "Si", "Si", "Si", "Si", "Si", "Si", "Si", "Si", "Si", "Si", "Si", "Si", "Si", "Si", "Si", "Si", "Si", "Si", "Si", "Si", "Si", "Si", "Si", "Si", "Si", "Si", "Si", "Si", "Si", "Si", "Si", "Si", "Si", "Si", "Si", "Si", "Si", "Si", "Si", "Si", "Si", "Si", "Si", "Si", "Si", "Si", "Si", "Si", "Si", "Si", "Si", "Si", "Si", "Si", "Si", "Si", "Si", "Si", "Si", "Si", "Si", "Pd", "Si", "Pd", "Pd", "Pd", "Pd", "Pd", "Pd", "Pd", "Pd", "Pd", "Be", "Be", "Be", "Be", "Be", "Be", "Be", "Be", "Pd", "Pd", "Pd", "Pd", "Pd", "Pd", "Pd", "Pd", "Be", "Be", "Be", "Be", "Be", "Be", "Be", "Be", "Pd", "Pd", "Pd", "Pd", "Pd", "Pd", "Pd", "Pd", "Be", "Be", "Be", "Be", "Be", "Be", "Be", "Be"], "cartesian_positions_angstrom": [[-0.476, 3.538, -16.225], [-3.351, 3.539, -16.216], [-9.128, 0.823, -16.184], [-6.235, 0.823, -16.176], [-6.24, 3.537, -16.171], [-9.127, 3.538, -16.171], [-3.356, 0.812, -16.168], [-0.471, 0.811, -16.162], [-7.685, 4.922, -14.814], [-1.915, 2.103, -14.809], [-10.591, 2.166, -14.791], [-4.77, 2.166, -14.787], [-4.808, 4.926, -14.78], [-10.55, 4.933, -14.783], [-1.921, 4.981, -14.735], [-7.688, 2.152, -14.726], [-0.512, 3.56, -13.49], [-3.324, 3.554, -13.462], [-6.274, 3.546, -13.341], [-9.122, 0.822, -13.307], [-6.232, 0.809, -13.293], [-9.112, 3.559, -13.325], [-3.406, 0.873, -13.19], [-0.407, 0.876, -13.181], [-7.684, 4.899, -11.885], [-1.903, 2.336, -11.748], [-5.018, 2.229, -11.734], [-4.584, 4.667, -11.739], [-10.349, 2.212, -11.726], [-10.818, 4.637, -11.725], [-1.911, 4.788, -11.248], [-7.681, 0.154, -9.662], [-1.914, 1.335, -9.63], [-5.668, 1.428, -9.596], [-9.694, 1.42, -9.592], [-3.855, 5.358, -9.581], [-11.516, 5.358, -9.57], [-7.686, 4.138, -7.763], [-1.918, 2.678, -7.675], [-9.601, 2.763, -7.686], [-5.771, 2.765, -7.686], [-3.827, 4.04, -7.66], [-11.546, 4.035, -7.654], [-1.921, 1.342, -5.753], [-9.601, 1.368, -5.777], [-5.775, 1.37, -5.779], [0.008, 0.004, -5.766], [-7.688, 0.001, -5.785], [-3.85, 0.003, -5.767], [0.0, 4.08, -3.846], [-7.693, 4.08, -3.846], [-3.846, 4.08, -3.846], [-9.616, 2.72, -3.846], [-5.77, 2.72, -3.846], [-1.923, 2.72, -3.846], [-9.616, 1.36, -1.923], [-5.77, 1.36, -1.923], [-1.923, 1.36, -1.923], [-7.693, 0.0, -1.923], [-3.846, 0.0, -1.923], [0.0, 0.0, -1.923], [-7.693, 4.08, 0.0], [-3.846, 4.08, 0.0], [0.0, 4.08, 0.0], [-5.77, 2.72, 0.0], [-1.923, 2.72, 0.0], [-9.616, 2.72, 0.0], [-5.77, 1.36, 1.923], [-1.923, 1.36, 1.923], [-9.616, 1.36, 1.923], [-3.846, 0.0, 1.923], [0.0, 0.0, 1.923], [-7.693, 0.0, 1.923], [-3.846, 4.08, 3.846], [0.0, 4.08, 3.846], [-7.693, 4.08, 3.846], [-1.923, 2.72, 3.846], [-9.616, 2.72, 3.846], [-5.77, 2.72, 3.846], [-1.924, 1.352, 5.763], [-9.619, 1.355, 5.769], [-5.775, 1.353, 5.765], [0.002, -0.006, 5.777], [-7.701, -0.007, 5.777], [-3.851, -0.003, 5.783], [-1.926, 2.746, 7.653], [-5.774, 2.74, 7.662], [-7.716, 4.062, 7.7], [-11.529, 4.07, 7.704], [-9.625, 2.69, 7.705], [-3.851, 4.083, 7.722], [-1.885, 1.378, 9.549], [-5.833, 1.365, 9.556], [-3.847, 0.01, 9.642], [-7.72, 5.404, 9.633], [-9.626, 1.329, 9.632], [-11.538, 5.405, 9.646], [-3.84, 3.682, 11.547], [-9.598, 2.604, 11.604], [-11.465, 4.052, 11.613], [-5.882, 2.562, 11.607], [-7.745, 4.088, 11.614], [-2.138, -0.017, 11.599], [-1.811, 2.538, 11.616], [-5.456, 0.041, 11.626], [-9.564, 4.342, 13.514], [-3.78, 1.746, 13.528], [-0.915, 1.65, 13.691], [-6.663, 1.641, 13.712], [-9.563, 1.605, 13.745], [-6.741, 4.361, 13.793], [-3.794, 4.458, 13.829], [-0.843, 4.372, 13.81], [-2.351, 0.374, 15.045], [-5.233, 0.36, 15.05], [-2.375, 2.979, 15.048], [-5.204, 2.978, 15.048], [-8.16, 2.98, 15.06], [-10.966, 2.978, 15.062], [-8.147, 0.246, 15.076], [-10.976, 0.254, 15.079], [-3.791, 1.651, 16.49], [-9.563, 4.335, 16.492], [-0.897, 1.637, 16.517], [-6.686, 1.634, 16.52], [-9.561, 1.615, 16.544], [-6.663, 4.351, 16.541], [-0.921, 4.354, 16.549], [-3.79, 4.375, 16.562], [-8.116, 0.262, 17.92], [-5.239, 0.281, 17.92], [-2.341, 0.284, 17.923], [-11.009, 0.264, 17.922], [-8.122, 3.0, 17.924], [-5.233, 2.999, 17.924], [-2.347, 2.997, 17.926], [-11.003, 3.0, 17.926], [-6.68, 4.354, 19.35], [-3.79, 4.356, 19.359], [-0.905, 4.355, 19.351], [-9.562, 4.354, 19.338], [-6.679, 1.635, 19.329], [-3.79, 1.635, 19.32], [-0.903, 1.636, 19.342], [-9.564, 1.632, 19.349], [-8.118, 0.281, 20.747], [-5.235, 0.274, 20.744], [-2.351, 0.283, 20.747], [-11.001, 0.28, 20.752], [-8.128, 2.986, 20.748], [-5.234, 2.993, 20.737], [-2.343, 2.985, 20.747], [-11.0, 2.991, 20.759]]}, "structure_relaxed_in_r2scan": {"lattice_angstrom": [[0.0, 5.44, 0.0], [-11.539, 0.0, 0.0], [-3.311, -1.91, 38.3]], "species": ["Pd", "Pd", "Pd", "Pd", "Pd", "Pd", "Pd", "Pd", "Be", "Be", "Be", "Be", "Be", "Be", "Be", "Be", "Pd", "Pd", "Pd", "Pd", "Pd", "Pd", "Pd", "Pd", "Si", "Si", "Si", "Si", "Si", "Si", "Pd", "Si", "Si", "Si", "Si", "Si", "Si", "Si", "Si", "Si", "Si", "Si", "Si", "Si", "Si", "Si", "Si", "Si", "Si", "Si", "Si", "Si", "Si", "Si", "Si", "Si", "Si", "Si", "Si", "Si", "Si", "Si", "Si", "Si", "Si", "Si", "Si", "Si", "Si", "Si", "Si", "Si", "Si", "Si", "Si", "Si", "Si", "Si", "Si", "Si", "Si", "Si", "Si", "Si", "Si", "Si", "Si", "Si", "Si", "Si", "Si", "Si", "Si", "Si", "Si", "Si", "Si", "Si", "Si", "Si", "Si", "Si", "Pd", "Si", "Pd", "Pd", "Pd", "Pd", "Pd", "Pd", "Pd", "Pd", "Pd", "Be", "Be", "Be", "Be", "Be", "Be", "Be", "Be", "Pd", "Pd", "Pd", "Pd", "Pd", "Pd", "Pd", "Pd", "Be", "Be", "Be", "Be", "Be", "Be", "Be", "Be", "Pd", "Pd", "Pd", "Pd", "Pd", "Pd", "Pd", "Pd", "Be", "Be", "Be", "Be", "Be", "Be", "Be", "Be"], "cartesian_positions_angstrom": [[-0.481, 3.539, -16.206], [-3.349, 3.539, -16.199], [-9.128, 0.823, -16.173], [-6.242, 0.827, -16.166], [-6.242, 3.543, -16.154], [-9.132, 3.544, -16.151], [-3.361, 0.818, -16.149], [-0.471, 0.82, -16.15], [-7.684, 4.92, -14.798], [-1.916, 2.098, -14.795], [-10.588, 2.169, -14.777], [-4.778, 2.171, -14.777], [-4.805, 4.925, -14.769], [-10.566, 4.934, -14.768], [-1.916, 4.976, -14.738], [-7.69, 2.164, -14.727], [-0.514, 3.548, -13.47], [-3.329, 3.547, -13.452], [-6.257, 3.558, -13.33], [-9.123, 0.826, -13.324], [-6.226, 0.813, -13.305], [-9.125, 3.574, -13.312], [-3.418, 0.872, -13.189], [-0.397, 0.871, -13.179], [-7.681, 4.905, -11.895], [-1.913, 2.333, -11.74], [-5.005, 2.231, -11.739], [-4.594, 4.687, -11.753], [-10.355, 2.214, -11.737], [-10.809, 4.656, -11.739], [-1.913, 4.787, -11.218], [-7.682, 0.15, -9.659], [-1.918, 1.325, -9.628], [-5.669, 1.431, -9.6], [-9.7, 1.42, -9.596], [-3.872, 5.346, -9.582], [-11.504, 5.346, -9.57], [-7.686, 4.144, -7.757], [-1.92, 2.66, -7.678], [-9.598, 2.76, -7.688], [-5.775, 2.762, -7.687], [-3.829, 4.034, -7.662], [-11.547, 4.03, -7.656], [-1.921, 1.337, -5.75], [-9.601, 1.366, -5.781], [-5.777, 1.366, -5.781], [0.006, 0.001, -5.769], [-7.689, 0.0, -5.783], [-3.846, 0.0, -5.77], [0.0, 4.08, -3.846], [-7.693, 4.08, -3.846], [-3.846, 4.08, -3.846], [-9.616, 2.72, -3.846], [-5.77, 2.72, -3.846], [-1.923, 2.72, -3.846], [-9.616, 1.36, -1.923], [-5.77, 1.36, -1.923], [-1.923, 1.36, -1.923], [-7.693, 0.0, -1.923], [-3.846, 0.0, -1.923], [0.0, 0.0, -1.923], [-7.693, 4.08, 0.0], [-3.846, 4.08, 0.0], [0.0, 4.08, 0.0], [-5.77, 2.72, 0.0], [-1.923, 2.72, 0.0], [-9.616, 2.72, 0.0], [-5.77, 1.36, 1.923], [-1.923, 1.36, 1.923], [-9.616, 1.36, 1.923], [-3.846, 0.0, 1.923], [0.0, 0.0, 1.923], [-7.693, 0.0, 1.923], [-3.846, 4.08, 3.846], [0.0, 4.08, 3.846], [-7.693, 4.08, 3.846], [-1.923, 2.72, 3.846], [-9.616, 2.72, 3.846], [-5.77, 2.72, 3.846], [-1.93, 1.358, 5.768], [-9.623, 1.36, 5.774], [-5.776, 1.359, 5.772], [-0.001, -0.0, 5.775], [-7.704, -0.002, 5.776], [-3.854, -0.002, 5.788], [-1.926, 2.755, 7.662], [-5.781, 2.748, 7.676], [-7.725, 4.069, 7.699], [-11.531, 4.082, 7.704], [-9.631, 2.693, 7.718], [-3.857, 4.093, 7.738], [-1.899, 1.388, 9.548], [-5.836, 1.363, 9.552], [-3.849, 0.031, 9.646], [-7.726, 5.416, 9.624], [-9.636, 1.336, 9.655], [-11.55, 5.417, 9.644], [-3.853, 3.689, 11.537], [-9.6, 2.634, 11.621], [-11.49, 4.025, 11.58], [-5.878, 2.568, 11.628], [-7.737, 4.069, 11.574], [-2.143, -0.004, 11.598], [-1.842, 2.533, 11.641], [-5.422, 0.09, 11.629], [-9.56, 4.334, 13.54], [-3.771, 1.743, 13.528], [-0.916, 1.64, 13.687], [-6.648, 1.63, 13.719], [-9.561, 1.587, 13.766], [-6.733, 4.357, 13.762], [-3.786, 4.473, 13.839], [-0.831, 4.373, 13.796], [-2.339, 0.378, 15.047], [-5.234, 0.354, 15.049], [-2.362, 2.965, 15.032], [-5.207, 2.972, 15.027], [-8.158, 2.989, 15.033], [-10.955, 2.984, 15.047], [-8.134, 0.218, 15.066], [-10.969, 0.229, 15.081], [-3.791, 1.644, 16.48], [-9.553, 4.329, 16.498], [-0.882, 1.632, 16.51], [-6.688, 1.631, 16.517], [-9.551, 1.611, 16.547], [-6.654, 4.344, 16.522], [-0.92, 4.347, 16.536], [-3.783, 4.364, 16.558], [-8.105, 0.253, 17.911], [-5.234, 0.275, 17.912], [-2.338, 0.286, 17.907], [-11.006, 0.255, 17.909], [-8.118, 2.999, 17.921], [-5.226, 2.994, 17.919], [-2.343, 2.984, 17.913], [-10.995, 2.998, 17.917], [-6.676, 4.351, 19.331], [-3.78, 4.353, 19.34], [-0.9, 4.352, 19.327], [-9.558, 4.352, 19.33], [-6.674, 1.632, 19.32], [-3.783, 1.633, 19.311], [-0.898, 1.63, 19.33], [-9.558, 1.626, 19.34], [-8.108, 0.275, 20.738], [-5.229, 0.264, 20.726], [-2.34, 0.276, 20.736], [-11.003, 0.273, 20.746], [-8.121, 2.987, 20.736], [-5.226, 3.002, 20.729], [-2.336, 2.987, 20.734], [-10.996, 2.99, 20.743]]}}, {"contact_face": "(110)", "contact_strains_percent": [-3.3, -3.3], "area_angstrom2": 62.8, "formula": "Be38Pd45Si90", "electron_barrier_eV": 0.62, "hole_barrier_eV": 0.5, "interface_energy_J_per_m2": 0.64, "rough_electron_barriers_at_the_semiconductors_upper_and_lower_faces_from_the_field_in_its_middle_eV": [0.53, 0.7], "k_mesh": [4, 4, 1], "largest_force_eV_per_angstrom": 0.064, "relaxation_settled": true, "thickest_mixed_layer_angstrom": 1.9, "contact_atoms": 83, "contact_atoms_over_3.6_angstrom_from_the_semiconductors": 50, "structure_from_the_learned_potential": {"lattice_angstrom": [[3.846, 5.44, 0.0], [-7.693, 5.44, 0.0], [1.163, 1.924, 43.223]], "species": ["Be", "Be", "Pd", "Be", "Be", "Be", "Be", "Pd", "Pd", "Pd", "Pd", "Pd", "Pd", "Pd", "Be", "Be", "Be", "Pd", "Be", "Pd", "Pd", "Pd", "Si", "Si", "Si", "Si", "Si", "Si", "Pd", "Pd", "Si", "Si", "Si", "Si", "Si", "Si", "Si", "Si", "Si", "Si", "Si", "Si", "Si", "Si", "Si", "Si", "Si", "Si", "Si", "Si", "Si", "Si", "Si", "Si", "Si", "Si", "Si", "Si", "Si", "Si", "Si", "Si", "Si", "Si", "Si", "Si", "Si", "Si", "Si", "Si", "Si", "Si", "Si", "Si", "Si", "Si", "Si", "Si", "Si", "Si", "Si", "Si", "Si", "Si", "Si", "Si", "Si", "Si", "Si", "Si", "Si", "Si", "Si", "Si", "Si", "Si", "Si", "Si", "Si", "Si", "Si", "Si", "Si", "Si", "Si", "Si", "Si", "Si", "Si", "Pd", "Si", "Si", "Si", "Si", "Pd", "Si", "Be", "Pd", "Pd", "Pd", "Be", "Pd", "Pd", "Be", "Be", "Pd", "Pd", "Pd", "Pd", "Pd", "Be", "Be", "Be", "Be", "Pd", "Be", "Be", "Pd", "Be", "Pd", "Be", "Pd", "Be", "Pd", "Be", "Pd", "Be", "Pd", "Be", "Pd", "Be", "Pd", "Be", "Pd", "Be", "Pd", "Be", "Pd", "Be", "Pd", "Be", "Pd", "Be", "Pd", "Be", "Pd", "Be", "Pd", "Be", "Pd", "Be", "Pd", "Be"], "cartesian_positions_angstrom": [[-0.909, 0.768, -17.617], [-3.427, 7.961, -17.595], [-0.267, 2.994, -17.673], [0.377, 5.252, -17.543], [-2.202, 4.345, -17.513], [-0.926, 8.883, -17.491], [-6.052, 7.078, -17.513], [2.301, 3.926, -17.638], [-2.848, 2.116, -17.589], [-4.123, 5.698, -17.54], [-1.534, 6.572, -17.546], [-6.709, 4.817, -17.429], [1.658, 5.778, -15.612], [-4.728, 7.596, -15.572], [-2.757, 6.064, -15.58], [-5.366, 5.269, -15.501], [1.208, 3.535, -15.512], [-2.155, 8.347, -15.459], [-0.336, 6.936, -15.481], [-3.419, 3.828, -15.421], [-0.8, 4.494, -15.423], [0.317, 1.423, -15.43], [-4.084, 9.869, -14.979], [-1.706, 2.485, -14.342], [-3.757, 5.411, -13.511], [-5.763, 6.936, -13.496], [-1.767, 6.912, -13.493], [0.265, 5.518, -13.448], [-6.216, 4.605, -13.296], [2.751, 5.94, -13.086], [-1.811, 2.62, -11.743], [-3.755, 4.018, -11.578], [0.018, 4.109, -11.556], [-1.944, 8.217, -11.526], [-5.779, 8.177, -11.515], [-3.948, 9.626, -11.506], [-1.899, 1.391, -9.674], [-3.819, 5.416, -9.656], [0.019, 5.472, -9.639], [-5.757, 6.772, -9.629], [-1.923, 6.812, -9.619], [3.841, 5.453, -9.558], [-5.761, 8.152, -7.706], [-1.918, 2.74, -7.726], [0.014, 4.095, -7.714], [-1.918, 8.171, -7.693], [-3.838, 4.092, -7.704], [-3.846, 9.519, -7.66], [-1.917, 6.801, -5.774], [-5.768, 6.804, -5.773], [-1.918, 1.374, -5.79], [-3.844, 5.444, -5.773], [0.0, 0.007, -5.755], [0.008, 5.442, -5.776], [-3.846, 4.08, -3.846], [-3.846, 9.519, -3.846], [0.0, 4.08, -3.846], [-1.923, 8.159, -3.846], [1.923, 2.72, -3.846], [-1.923, 2.72, -3.846], [-1.923, 6.8, -1.923], [-5.77, 6.8, -1.923], [-1.923, 1.36, -1.923], [-3.846, 5.44, -1.923], [0.0, 0.0, -1.923], [0.0, 5.44, -1.923], [-3.846, 4.08, 0.0], [-3.846, 9.519, 0.0], [0.0, 4.08, 0.0], [-1.923, 8.159, 0.0], [1.923, 2.72, 0.0], [-1.923, 2.72, 0.0], [-1.923, 6.8, 1.923], [-5.77, 6.8, 1.923], [-1.923, 1.36, 1.923], [-3.846, 5.44, 1.923], [0.0, 0.0, 1.923], [0.0, 5.44, 1.923], [-3.846, 4.08, 3.846], [-3.846, 9.519, 3.846], [0.0, 4.08, 3.846], [-1.923, 8.159, 3.846], [1.923, 2.72, 3.846], [-1.923, 2.72, 3.846], [-1.923, 6.791, 5.762], [-5.775, 6.802, 5.77], [-1.929, 1.354, 5.77], [-3.853, 5.442, 5.765], [-0.002, -0.002, 5.767], [-0.004, 5.425, 5.798], [-3.846, 9.511, 7.685], [1.919, 2.719, 7.698], [-1.942, 2.716, 7.69], [-1.923, 8.147, 7.681], [-3.859, 4.08, 7.683], [-0.01, 4.07, 7.752], [-0.012, 0.027, 9.575], [1.894, 6.781, 9.601], [-3.853, 5.434, 9.608], [-1.925, 6.78, 9.604], [-5.773, 6.802, 9.619], [-0.022, 5.415, 9.716], [-3.854, 9.517, 11.468], [-1.932, 8.168, 11.469], [-3.848, 4.052, 11.512], [-1.946, 2.685, 11.516], [1.879, 2.745, 11.526], [-0.049, 4.072, 11.705], [-3.767, 5.437, 13.386], [-3.216, 7.748, 13.403], [-3.857, 10.81, 13.44], [-1.892, 1.394, 13.47], [-5.755, 6.876, 13.502], [-0.112, 4.526, 14.094], [-2.132, 5.498, 15.185], [-1.669, 7.989, 15.22], [-3.192, 3.465, 15.271], [0.333, 6.637, 15.285], [1.539, 3.148, 15.324], [-1.101, 2.608, 15.374], [2.331, 5.508, 15.426], [-3.578, 9.525, 15.471], [-4.873, 4.954, 15.494], [-4.205, 7.195, 15.528], [-6.912, 6.417, 15.539], [-2.924, 7.638, 17.457], [0.903, 4.924, 17.452], [-4.218, 3.075, 17.478], [-0.395, 0.45, 17.502], [-5.504, 6.766, 17.51], [-2.297, 1.771, 17.392], [-3.568, 5.381, 17.418], [-4.869, 9.025, 17.442], [0.276, 2.689, 17.425], [-1.68, 4.057, 17.593], [-1.022, 6.259, 17.43], [-6.173, 4.499, 17.541], [0.258, 6.741, 19.507], [-2.945, 3.572, 19.525], [-3.594, 9.464, 19.538], [-6.786, 6.289, 19.543], [-2.32, 5.875, 19.544], [-1.664, 8.113, 19.53], [-1.022, 2.2, 19.54], [-0.383, 4.483, 19.52], [1.537, 3.122, 19.52], [2.159, 5.376, 19.5], [-4.864, 4.924, 19.524], [-4.23, 7.206, 19.532], [0.899, 4.929, 21.565], [-2.312, 1.757, 21.552], [-2.949, 7.656, 21.592], [-6.151, 4.477, 21.58], [-1.667, 4.032, 21.564], [-1.024, 6.297, 21.566], [-0.385, 0.391, 21.576], [0.26, 2.659, 21.56], [-5.507, 6.735, 21.57], [-4.877, 9.004, 21.57], [-4.229, 3.124, 21.572], [-3.583, 5.388, 21.579], [1.554, 3.078, 23.61], [2.176, 5.376, 23.605], [-2.311, 5.844, 23.624], [-1.667, 8.105, 23.63], [-1.028, 2.219, 23.59], [-0.386, 4.476, 23.598], [-3.587, 9.449, 23.623], [-6.784, 6.28, 23.611], [-4.868, 4.936, 23.645], [-4.242, 7.182, 23.668], [0.252, 6.758, 23.596], [-2.939, 3.579, 23.628]]}, "structure_relaxed_in_r2scan": {"lattice_angstrom": [[3.846, 5.44, 0.0], [-7.693, 5.44, 0.0], [1.16, 1.925, 43.226]], "species": ["Be", "Be", "Pd", "Be", "Be", "Be", "Be", "Pd", "Pd", "Pd", "Pd", "Pd", "Pd", "Pd", "Be", "Be", "Be", "Pd", "Be", "Pd", "Pd", "Pd", "Si", "Si", "Si", "Si", "Si", "Si", "Pd", "Pd", "Si", "Si", "Si", "Si", "Si", "Si", "Si", "Si", "Si", "Si", "Si", "Si", "Si", "Si", "Si", "Si", "Si", "Si", "Si", "Si", "Si", "Si", "Si", "Si", "Si", "Si", "Si", "Si", "Si", "Si", "Si", "Si", "Si", "Si", "Si", "Si", "Si", "Si", "Si", "Si", "Si", "Si", "Si", "Si", "Si", "Si", "Si", "Si", "Si", "Si", "Si", "Si", "Si", "Si", "Si", "Si", "Si", "Si", "Si", "Si", "Si", "Si", "Si", "Si", "Si", "Si", "Si", "Si", "Si", "Si", "Si", "Si", "Si", "Si", "Si", "Si", "Si", "Si", "Si", "Pd", "Si", "Si", "Si", "Si", "Pd", "Si", "Be", "Pd", "Pd", "Pd", "Be", "Pd", "Pd", "Be", "Be", "Pd", "Pd", "Pd", "Pd", "Pd", "Be", "Be", "Be", "Be", "Pd", "Be", "Be", "Pd", "Be", "Pd", "Be", "Pd", "Be", "Pd", "Be", "Pd", "Be", "Pd", "Be", "Pd", "Be", "Pd", "Be", "Pd", "Be", "Pd", "Be", "Pd", "Be", "Pd", "Be", "Pd", "Be", "Pd", "Be", "Pd", "Be", "Pd", "Be", "Pd", "Be", "Pd", "Be"], "cartesian_positions_angstrom": [[-0.902, 0.772, -17.585], [-3.432, 7.954, -17.579], [-0.266, 2.997, -17.724], [0.378, 5.238, -17.512], [-2.196, 4.343, -17.487], [-0.92, 8.877, -17.489], [-6.064, 7.095, -17.49], [2.301, 3.939, -17.665], [-2.846, 2.112, -17.588], [-4.117, 5.695, -17.52], [-1.524, 6.563, -17.55], [-6.699, 4.814, -17.448], [1.629, 5.765, -15.584], [-4.748, 7.605, -15.576], [-2.743, 6.057, -15.542], [-5.376, 5.301, -15.448], [1.194, 3.525, -15.566], [-2.17, 8.338, -15.498], [-0.395, 6.893, -15.398], [-3.447, 3.821, -15.409], [-0.815, 4.472, -15.455], [0.304, 1.42, -15.474], [-4.065, 9.883, -14.976], [-1.708, 2.497, -14.344], [-3.752, 5.394, -13.469], [-5.789, 6.886, -13.496], [-1.791, 6.924, -13.446], [0.264, 5.528, -13.466], [-6.195, 4.533, -13.287], [2.807, 5.997, -13.097], [-1.789, 2.591, -11.703], [-3.725, 3.99, -11.555], [0.012, 4.11, -11.572], [-1.957, 8.239, -11.49], [-5.782, 8.176, -11.541], [-3.975, 9.659, -11.506], [-1.894, 1.394, -9.639], [-3.816, 5.415, -9.653], [0.025, 5.476, -9.647], [-5.759, 6.768, -9.646], [-1.919, 6.814, -9.611], [3.838, 5.448, -9.544], [-5.762, 8.146, -7.717], [-1.918, 2.743, -7.711], [0.016, 4.094, -7.722], [-1.914, 8.167, -7.686], [-3.838, 4.096, -7.699], [-3.844, 9.512, -7.657], [-1.914, 6.798, -5.771], [-5.771, 6.805, -5.776], [-1.918, 1.373, -5.783], [-3.846, 5.446, -5.772], [-0.003, 0.004, -5.754], [0.011, 5.437, -5.78], [-3.846, 4.08, -3.846], [-3.846, 9.519, -3.846], [0.0, 4.08, -3.846], [-1.923, 8.159, -3.846], [1.923, 2.72, -3.846], [-1.923, 2.72, -3.846], [-1.923, 6.8, -1.923], [-5.77, 6.8, -1.923], [-1.923, 1.36, -1.923], [-3.846, 5.44, -1.923], [0.0, 0.0, -1.923], [0.0, 5.44, -1.923], [-3.846, 4.08, 0.0], [-3.846, 9.519, 0.0], [0.0, 4.08, 0.0], [-1.923, 8.159, 0.0], [1.923, 2.72, 0.0], [-1.923, 2.72, 0.0], [-1.923, 6.8, 1.923], [-5.77, 6.8, 1.923], [-1.923, 1.36, 1.923], [-3.846, 5.44, 1.923], [0.0, 0.0, 1.923], [0.0, 5.44, 1.923], [-3.846, 4.08, 3.846], [-3.846, 9.519, 3.846], [0.0, 4.08, 3.846], [-1.923, 8.159, 3.846], [1.923, 2.72, 3.846], [-1.923, 2.72, 3.846], [-1.922, 6.798, 5.766], [-5.777, 6.803, 5.768], [-1.933, 1.359, 5.771], [-3.852, 5.445, 5.766], [-0.007, 0.0, 5.766], [-0.006, 5.426, 5.795], [-3.853, 9.515, 7.683], [1.913, 2.719, 7.692], [-1.946, 2.719, 7.692], [-1.927, 8.158, 7.686], [-3.858, 4.089, 7.688], [-0.015, 4.072, 7.746], [-0.022, 0.034, 9.57], [1.882, 6.786, 9.599], [-3.854, 5.44, 9.614], [-1.928, 6.786, 9.599], [-5.776, 6.804, 9.611], [-0.029, 5.419, 9.702], [-3.863, 9.522, 11.451], [-1.93, 8.175, 11.463], [-3.845, 4.068, 11.541], [-1.952, 2.684, 11.518], [1.854, 2.758, 11.507], [-0.07, 4.092, 11.692], [-3.76, 5.496, 13.391], [-3.254, 7.839, 13.387], [-3.861, 10.819, 13.421], [-1.911, 1.399, 13.481], [-5.771, 6.88, 13.461], [-0.128, 4.538, 14.08], [-2.156, 5.496, 15.236], [-1.666, 7.962, 15.187], [-3.207, 3.446, 15.264], [0.343, 6.599, 15.282], [1.572, 3.151, 15.314], [-1.095, 2.641, 15.359], [2.369, 5.535, 15.426], [-3.558, 9.536, 15.496], [-4.866, 4.943, 15.503], [-4.193, 7.161, 15.497], [-6.918, 6.434, 15.526], [-2.916, 7.63, 17.437], [0.921, 4.911, 17.473], [-4.197, 3.055, 17.491], [-0.388, 0.443, 17.521], [-5.502, 6.755, 17.499], [-2.28, 1.774, 17.349], [-3.55, 5.36, 17.389], [-4.86, 9.019, 17.435], [0.273, 2.68, 17.392], [-1.66, 4.043, 17.64], [-1.015, 6.248, 17.391], [-6.15, 4.492, 17.534], [0.265, 6.727, 19.509], [-2.944, 3.562, 19.542], [-3.579, 9.45, 19.526], [-6.778, 6.272, 19.553], [-2.32, 5.888, 19.54], [-1.644, 8.116, 19.524], [-1.015, 2.181, 19.553], [-0.372, 4.478, 19.543], [1.545, 3.105, 19.511], [2.168, 5.362, 19.524], [-4.851, 4.926, 19.516], [-4.227, 7.206, 19.524], [0.904, 4.913, 21.576], [-2.311, 1.755, 21.554], [-2.95, 7.665, 21.596], [-6.15, 4.477, 21.584], [-1.669, 4.045, 21.555], [-1.01, 6.303, 21.57], [-0.378, 0.377, 21.588], [0.256, 2.647, 21.559], [-5.496, 6.724, 21.566], [-4.885, 8.995, 21.558], [-4.231, 3.132, 21.569], [-3.571, 5.393, 21.597], [1.559, 3.061, 23.61], [2.178, 5.381, 23.589], [-2.31, 5.855, 23.64], [-1.666, 8.113, 23.644], [-1.032, 2.232, 23.589], [-0.39, 4.475, 23.587], [-3.59, 9.436, 23.641], [-6.789, 6.274, 23.597], [-4.874, 4.936, 23.664], [-4.239, 7.175, 23.673], [0.251, 6.771, 23.587], [-2.938, 3.59, 23.626]]}}], "notes_on_the_results": {"notes": ["in 1 of its 2 cells the two crystals have mixed, so the interface isn't abrupt: the barrier there is that of the mixed layer found, and not of the contact's own crystal and face, and the interface energy includes the heat of that reaction, as far as this thin cell and short search let it go", "the search could add or remove atoms at the chemical potentials given, as if from a reservoir, and the interface energy includes what that gained; had the two crystals been their only source, with pure elements left over, the same cells would give 1.31 J/m², or less if those elements reacted in turn"]}, "run_times": ["structure search with the learned potential PET-MAD, 3 runs (108 to 173 atoms): 693 to 895 s each on 16 vCPUs (AMD EPYC).", "r²SCAN relaxation in our DFT code, 2 runs (153 to 173 atoms): 108 to 231 s each on 16 vCPUs (AMD EPYC).", "r²SCAN single point in our DFT code (153 atoms): 753 s on 16 vCPUs (Intel Xeon).", "r²SCAN single point in our DFT code (173 atoms): 172 s on 16 vCPUs (AMD EPYC)."]}